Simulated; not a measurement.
{"title": "BH₃(g) → BH₂* + H*, at the two atoms of one dimer (bare Ge and bare Sn) on Ge(001)-2×1", "sort": "dissociative adsorption", "process": "epitaxy on Ge from the vapour, or its doping, pretreatment or contamination", "equation": "BH₃(g) → BH₂* + H*", "surface": "Ge(001)-2×1: rows of dimers, eight to a cell. It is clean. The site is the two atoms of one dimer (Ge and Sn), which are bare. In the equation, * marks a group on the surface.", "molecules": ["borane"], "series": [{"series": "dissociative adsorption, as the site's atoms change (reaction: BH₃(g) → BH₂* + H*; crystal: Ge; face: (001)-2×1; cover of the other sites: none; site: the two atoms of one dimer)", "what_changes": "the site's atoms", "here": "at the two atoms of one dimer (bare Ge and bare Sn)"}, {"series": "dissociative adsorption, as the reaction changes (crystal: Ge; face: (001)-2×1; cover of the other sites: none; at the two atoms of one dimer (bare Ge and bare Sn))", "what_changes": "the reaction", "here": "BH₃(g) → BH₂* + H*"}, {"series": "dissociative adsorption, as the cover of the other sites changes (reaction: BH₃(g) → BH₂* + H*; crystal: Ge; face: (001)-2×1; at the two atoms of one dimer (bare Ge and bare Sn))", "what_changes": "the cover of the other sites", "here": "none"}, {"series": "dissociative adsorption, as the site changes (reaction: BH₃(g) → BH₂* + H*; crystal: Ge; face: (001)-2×1; cover of the other sites: none; site's atoms: Ge and Sn)", "what_changes": "the site", "here": "at the two atoms of one dimer (bare Ge and bare Sn)"}], "method": {"slab": "The slab has 7 atomic layers, and was built at the bulk's r²SCAN+rVV10 lattice constants. Its lowest two layers are held, as is the underside's ending of H. The top's reconstruction and cover were chosen, and weren't tested against others. For this record DFT relaxed all but the 64 held atoms of the slab's 144 (SnGe₁₁₁H₃₂), in a periodic cell of 16.00 by 16.00 Å at 90° (2.56 nm²) that is 25 Å high.", "dft": "Plane-wave PAW DFT in our DFT code, with a cutoff of 510 eV (around which the plane waves fade out), the single k-point (0.25, 0.25), Gaussian smearing of 0.02 eV and a dipole correction. Each gas is one molecule in a box, at the same cutoff. Structures were converged on r²SCAN+rVV10's own forces, to 0.03 eV/Å unless a doubt says otherwise, by our optimiser, in which a learned potential only chooses the next point. Each energy is then a single point with a search for lower electronic states, magnetic ones included. The values in HSE06-D3(BJ), rev-vdW-DF2 and RPBE are such single points on r²SCAN+rVV10's structures, and not those methods' own minima or saddles. RPBE has no dispersion term, so can put a state that dispersion binds, as it does a large adsorbed molecule, far too high.", "search": "Paths were searched with the potential PET-MAD (PET-MAD-S 1.6, learned from r²SCAN without spin), with D3(BJ) added. From 2 choices of reacting atoms it relaxed 202 poses with the bonds half made, tried to climb from 23 of them to saddles, and drove the bonds from 20 other starts, and found 24 paths, repeats included. The choices were of these sorts: BH₂ goes to the Ge atom and H to the Sn atom; BH₂ goes to the Sn atom and H to the Ge atom. Some of those tries were on this slab with its other bare atoms of group IV capped by H, since the potential can let them catch the fragments. A saddle from there was only a first guess on the bare slab. 3 of the lowest paths were then tried in DFT. The record gives one that runs downhill from the gas if there is one, and otherwise the lowest, preferring those without side reactions. Each saddle has a negative curvature in DFT, and was followed down on both sides. A lower path, or another reaction altogether, may exist. Any barrier between the gas and the path's start wasn't searched for in DFT.", "zero_point_terms": "They are harmonic, from the vibrations of 10 atoms at and around the reacting bonds, with all the others held. Each is for r²SCAN+rVV10's own states, and needn't suit a method whose value is between others. ", "warnings": "The optimiser's points go through the program's interface for dynamics, which can warn of a trajectory's energy whenever the search jumps to an unrelated structure. A real change of electronic state at a given structure shows against its single point, and is then listed as a doubt."}, "known_errors": ["This sort of step missed our check against measurements. Against 3 measured activation energies of hydrides' and HCl's sticking on Si(001) and Ge(001), with zero-point terms added and the lowest of our mechanisms for each, r²SCAN+rVV10 was off by 0.33 eV on average (98% of their mean size), and too low in each. On the same structures the error was 0.26 eV (77%) in HSE06-D3(BJ), 0.21 eV (62%) in rev-vdW-DF2, 0.19 eV (57%) in RPBE. An apparent activation energy of sticking is only a rough measure of the saddle's energy from the gas.", "In 94 random steps of this kind, a second search with two to four times the tries found a path more than 0.1 eV lower, or one with no barrier, in 6, where barriers averaged 1.0 eV. Six slower ones hadn't ended, and neither search can find a mechanism that wasn't among its routes.", "On our structures, mostly of non-metals, VASP's single points repeated 133 of r²SCAN+rVV10's barriers to 0.008 eV on average (1% of their mean size), and 159 reaction energies to 0.012 eV (1%). A finer k-mesh moved such values by under 0.01 eV on average (under 1%), and by 0.17 eV at most.", "Energies are electronic ones, extrapolated to no smearing, with no zero-point, thermal or entropy terms and no spin–orbit coupling. They hold for this slab and coverage, and the slab's size wasn't varied for this case."], "doubts": ["Some of these results are doubtful; see the notes after them."], "reacting_bonds": {"site_and_mechanism": "BH₂ goes to the Sn atom and H to the Ge atom", "bonds_to_form": ["B145–Sn12", "H146–Ge11"], "bonds_to_break": ["B145–H146"]}, "outcome": "One saddle was found on the path.", "values": [{"quantity": "barrier", "definition": "The energy of the saddle less that of the adsorbed complex. The path itself starts 0.22 eV above the latter, and no barrier between those two was calculated.", "eV": {"r²SCAN+rVV10": 0.5, "HSE06-D3(BJ)": 0.54, "rev-vdW-DF2": 0.47, "RPBE": 0.46}, "agreement": "The slab's 3 methods with dispersion span 0.07 eV, or 14% of r²SCAN+rVV10's value.", "zero_point_term_to_add_eV": {"r²SCAN+rVV10": -0.05}}, {"quantity": "saddle's energy from the gas", "definition": "The energy of the saddle less that of the reactants apart. It's negative where the saddle lies below the gas's level.", "eV": {"r²SCAN+rVV10": -0.98, "HSE06-D3(BJ)": -0.91, "rev-vdW-DF2": -0.71, "RPBE": -0.4}, "agreement": "The slab's 3 methods with dispersion agree on the sign, and span 0.27 eV, or 28% of r²SCAN+rVV10's value. RPBE, without dispersion, has the same sign as r²SCAN+rVV10.", "zero_point_term_to_add_eV": {"r²SCAN+rVV10": 0.03}}, {"quantity": "reverse barrier", "definition": "The energy of the saddle less that of the path's end.", "eV": {"r²SCAN+rVV10": 0.24, "HSE06-D3(BJ)": 0.26, "rev-vdW-DF2": 0.22, "RPBE": 0.19}, "agreement": "The slab's 3 methods with dispersion span 0.04 eV, or 17% of r²SCAN+rVV10's value.", "zero_point_term_to_add_eV": {"r²SCAN+rVV10": -0.03}}, {"quantity": "adsorption energy", "definition": "The energy of the adsorbed complex less that of the reactants apart. It's negative where the gas binds, before it reacts. Only places near the reacting sites were searched.", "eV": {"r²SCAN+rVV10": -1.48, "HSE06-D3(BJ)": -1.45, "rev-vdW-DF2": -1.18, "RPBE": -0.86}, "agreement": "The slab's 3 methods with dispersion agree on the sign, and span 0.30 eV, or 20% of r²SCAN+rVV10's value. RPBE, without dispersion, has the same sign as r²SCAN+rVV10.", "zero_point_term_to_add_eV": {"r²SCAN+rVV10": 0.08}}, {"quantity": "reaction energy", "definition": "The energy of the path's end less that of the reactants apart. It's negative where the step releases energy. The product is the minimum in which this path ends, and may not be the lowest.", "eV": {"r²SCAN+rVV10": -1.21, "HSE06-D3(BJ)": -1.17, "rev-vdW-DF2": -0.93, "RPBE": -0.58}, "agreement": "The slab's 3 methods with dispersion agree on the sign, and span 0.28 eV, or 23% of r²SCAN+rVV10's value. RPBE, without dispersion, has the same sign as r²SCAN+rVV10.", "zero_point_term_to_add_eV": {"r²SCAN+rVV10": 0.05}}], "rate_constants": {"about": "log₁₀ of rates in s⁻¹ over one saddle at one site, by harmonic transition-state theory. Each takes its method's energies, and r²SCAN+rVV10's quantum vibrations of the atoms that the zero-point terms cover, with those under 50 cm⁻¹ raised to that. The spread is that of the methods with dispersion. It isn't the whole error, since tunnelling, other paths, anharmonic motion and the other atoms' entropy are left out. None is given where a barrier is too low for the theory, or from a molecule that the method binds by under 3kT. They haven't been checked against measurements, and aren't rates of growth or etching.", "tables": [{"of": "From the adsorbed complex over the saddle. The molecule can desorb instead, so this doesn't rank gases by how readily they react. ", "rates": [{"celsius": 300, "log10_per_second": {"r²SCAN+rVV10": 8.9, "HSE06-D3(BJ)": 8.6, "rev-vdW-DF2": 9.1, "RPBE": 9.2}, "spread_in_decades": 0.5}, {"celsius": 400, "log10_per_second": {"r²SCAN+rVV10": 9.5, "HSE06-D3(BJ)": 9.3, "rev-vdW-DF2": 9.7, "RPBE": 9.8}, "spread_in_decades": 0.4}, {"celsius": 500, "log10_per_second": {"r²SCAN+rVV10": 10.0, "HSE06-D3(BJ)": 9.8, "rev-vdW-DF2": 10.2, "RPBE": 10.3}, "spread_in_decades": 0.4}]}, {"of": "Backwards from the path's end over the saddle.", "rates": [{"celsius": 300, "log10_per_second": {"r²SCAN+rVV10": 11.0, "HSE06-D3(BJ)": 10.8, "rev-vdW-DF2": 11.2, "RPBE": 11.5}, "spread_in_decades": 0.4}, {"celsius": 400, "log10_per_second": {"r²SCAN+rVV10": 11.3, "HSE06-D3(BJ)": 11.1, "rev-vdW-DF2": 11.5, "RPBE": 11.7}, "spread_in_decades": 0.4}, {"celsius": 500, "log10_per_second": {"r²SCAN+rVV10": 11.6, "HSE06-D3(BJ)": 11.4, "rev-vdW-DF2": 11.7, "RPBE": 11.9}, "spread_in_decades": 0.3}]}]}, "states": {"about": "All of these are r²SCAN+rVV10's, unless a key names another method. An atom's number is its place in the cell, and a bonded neighbour is any atom within about 1.3 times the sum of the covalent radii, which at a saddle can be a mere contact. Energies count from the surface before the step, with any arriving gas far away. An imaginary wavenumber is from DFT's curvature along a direction that the optimiser's model gave, so its size is a lower limit. Stiff vibrations are the harmonic ones above 1300 cm⁻¹, of the atoms around the reacting bonds alone. Bader's charges are left out where their basins were doubtful, and on a slab with covalent bonds between like atoms, where their signs can mislead. Löwdin's are on another scale, and are too positive by the electrons that their orbitals miss, as their mean shows. A slab's gap and edges are those of the whole thin slab at its k-points, surface states and underside included, so they aren't the material's own. Those points omit Γ, so they can overstate even the slab's gap, and serve only to compare states. Where a molecule has no bound empty level, its LUMO is a state of its box. The dipole is the whole cell's, and is positive where its positive end is on top.", "in_order": [{"state": "the surface before the step", "is": "a minimum", "bonded_neighbours_Å": {"Ge11": "Ge27 2.43, Ge23 2.43, Sn12 2.74", "Sn12": "Ge24 2.72, Ge28 2.72, Ge11 2.74"}, "loewdin_charges_e": {"Ge11": 0.14, "Sn12": 0.09, "mean of all atoms": 0.03}, "gap_eV": {"r²SCAN+rVV10": 0.74, "HSE06-D3(BJ)": 1.09}, "band_edges_from_the_vacuum_eV": {"r²SCAN+rVV10": {"highest_filled": -5.12, "lowest_empty": -4.38}, "HSE06-D3(BJ)": {"highest_filled": -5.21, "lowest_empty": -4.12}}, "dipole_e_Å": -0.07}, {"state": "the arriving gas", "is": "a molecule of BH₃", "lengths_Å": {"B145–H146": 1.19}, "stiff_vibrations_per_cm": [2560, 2691, 2692], "bonded_neighbours_Å": {"B145": "H147 1.19, H148 1.19, H146 1.19", "H146": "B145 1.19"}, "loewdin_charges_e": {"B145": 0.02, "H146": 0.06, "mean of all atoms": 0.05}, "homo_lumo_gap_eV": {"r²SCAN+rVV10": 6.27, "HSE06-D3(BJ)": 7.17}}, {"state": "the adsorbed complex", "is": "a minimum off the path, the lowest that was found with the gas whole, which may lie at another site", "energy_eV": -1.48, "lengths_Å": {"B145–H146": 1.2, "B145–Ge7": 2.11, "H148–Ge8": 1.72}, "stiff_vibrations_per_cm": [1474, 1508, 2526, 2629], "bonded_neighbours_Å": {"Ge7": "B145 2.11, Ge19 2.45, Ge23 2.45, Ge8 2.50", "Ge8": "H148 1.72, B145 2.40, Ge20 2.44, Ge24 2.45, Ge7 2.50", "B145": "H147 1.20, H146 1.20, H148 1.37, Ge7 2.11, Ge8 2.40", "H146": "B145 1.20", "H148": "B145 1.37, Ge8 1.72"}, "loewdin_charges_e": {"Ge7": 0.11, "Ge8": 0.23, "B145": -0.44, "H146": 0.07, "H148": 0.09, "mean of all atoms": 0.03}, "gap_eV": {"r²SCAN+rVV10": 0.76, "HSE06-D3(BJ)": 1.11}, "dipole_e_Å": -0.18, "other_bonds_since_the_reactants": "Ge7–B145, Ge8–B145 and Ge8–H148 formed"}, {"state": "the path's start", "is": "a minimum", "energy_eV": -1.25, "lengths_Å": {"B145–Sn12": 2.46, "H146–Ge11": 1.74, "B145–H146": 1.32}, "other_bonds_since_the_reactants": "Ge11–B145 formed"}, {"state": "the saddle", "is": "a saddle", "energy_eV": -0.98, "lengths_Å": {"B145–Sn12": 2.26, "H146–Ge11": 1.57, "B145–H146": 1.95}, "angles_deg": {"H146–B145–Sn12": 125, "B145–H146–Ge11": 79}, "imaginary_wavenumber_per_cm": 456, "stiff_vibrations_per_cm": [1916, 2567, 2683], "bonded_neighbours_Å": {"Ge11": "H146 1.57, B145 2.27, Ge23 2.45, Ge27 2.45, Sn12 2.98", "Sn12": "B145 2.26, Ge28 2.66, Ge24 2.66, Ge11 2.98", "B145": "H148 1.19, H147 1.19, Sn12 2.26, Ge11 2.27", "H146": "Ge11 1.57"}, "loewdin_charges_e": {"Ge11": 0.14, "Sn12": 0.4, "B145": -0.42, "H146": 0.06, "mean of all atoms": 0.03}, "gap_eV": {"r²SCAN+rVV10": 0.75, "HSE06-D3(BJ)": 1.1}, "dipole_e_Å": -0.15}, {"state": "the path's end", "is": "a minimum", "energy_eV": -1.21, "lengths_Å": {"B145–Sn12": 2.21, "H146–Ge11": 1.55, "B145–H146": 2.93}, "stiff_vibrations_per_cm": [1973, 2508, 2601], "bonded_neighbours_Å": {"Ge11": "H146 1.55, B145 2.14, Ge23 2.45, Ge27 2.45, Sn12 3.23", "Sn12": "B145 2.21, Ge28 2.62, Ge24 2.62, Ge11 3.23", "B145": "H147 1.20, H148 1.20, Ge11 2.14, Sn12 2.21", "H146": "Ge11 1.55"}, "loewdin_charges_e": {"Ge11": 0.21, "Sn12": 0.62, "B145": -0.61, "H146": -0.03, "mean of all atoms": 0.03}, "gap_eV": {"r²SCAN+rVV10": 0.74, "HSE06-D3(BJ)": 1.1}, "dipole_e_Å": -0.22, "other_bonds_since_the_reactants": "Ge11–B145 formed"}]}, "structures": {"about": "Positions in Å of the reacting groups and the atoms that hold them, with the vacuum along +z. The slab is periodic in its plane, so two bonded atoms may be printed a cell apart. The minima and saddles are r²SCAN+rVV10's.", "the path's start": "Ge11 8.75 8.00 15.09; Sn12 11.56 8.00 15.91; Ge23 8.11 5.84 14.12; Ge24 11.88 6.03 14.09; Ge27 8.11 10.17 14.12; Ge28 11.88 9.97 14.09; B145 9.44 8.00 17.17; H146 8.19 8.00 16.73; H147 9.56 9.05 17.73; H148 9.56 6.95 17.73", "the saddle": "Ge11 8.51 8.00 15.25; Sn12 11.44 8.00 15.73; Ge23 8.11 5.86 14.12; Ge24 11.90 5.99 14.07; Ge27 8.11 10.14 14.12; Ge28 11.90 10.02 14.07; B145 9.70 8.00 17.18; H146 7.82 8.00 16.66; H147 9.59 9.05 17.72; H148 9.59 6.95 17.73", "the path's end": "Ge11 8.10 8.00 15.48; Sn12 11.33 8.00 15.54; Ge23 8.05 5.95 14.14; Ge24 11.96 5.94 14.06; Ge27 8.05 10.05 14.14; Ge28 11.96 10.06 14.06; B145 9.64 8.00 16.97; H146 6.78 8.00 16.30; H147 9.59 9.04 17.56; H148 9.59 6.96 17.56"}, "notes_on_the_results": {"doubts": ["In the adsorbed complex the molecule is bonded to Ge7, outside the named site. So a value that counts from or to that complex isn't this site's own."]}, "run_times": ["relaxations with the learned potential PET-MAD and D3(BJ) (144 atoms): 32 s on 8 vCPUs (AMD EPYC).", "r²SCAN+rVV10 relaxation in our DFT code, with the learned potential PET-MAD choosing the steps, 6 runs (144 to 148 atoms): 85 to 780 s each on 16 vCPUs (AMD EPYC, Intel Xeon).", "r²SCAN+rVV10 single point in our DFT code, with a search for lower electronic states, 9 runs (144 to 148 atoms): 162 to 482 s each on 16 vCPUs (AMD EPYC).", "search for the step's paths with the learned potential PET-MAD and D3(BJ), 2 runs (148 to 162 atoms): 2,796 to 2,943 s each on 16 vCPUs (AMD EPYC, Intel Xeon).", "r²SCAN+rVV10 relaxation of a molecule in our DFT code, with the learned potential PET-MAD choosing the steps (4 atoms): 18 s on 8 vCPUs (AMD EPYC).", "r²SCAN+rVV10 single point of a molecule in our DFT code, with a search for lower electronic states (4 atoms): 20 s on 8 vCPUs (AMD EPYC).", "r²SCAN+rVV10 search for saddles and their ends in our DFT code, with the learned potential PET-MAD choosing the steps (148 atoms): 1,990 s on 16 vCPUs (AMD EPYC).", "rev-vdW-DF2 single point of a molecule in our DFT code, with a search for lower electronic states (4 atoms): 9 s on 8 vCPUs (AMD EPYC).", "RPBE single point of a molecule in our DFT code, with a search for lower electronic states (4 atoms): 6 s on 8 vCPUs (AMD EPYC).", "HSE06-D3(BJ) single point of a molecule in our DFT code, with a search for lower electronic states (4 atoms): 12 s on 8 vCPUs (AMD EPYC).", "rev-vdW-DF2 single point in our DFT code, with a search for lower electronic states (144 atoms): 181 s on 16 vCPUs (Intel Xeon).", "RPBE single point in our DFT code, with a search for lower electronic states (144 atoms): 243 s on 16 vCPUs (AMD EPYC).", "HSE06-D3(BJ) single point in our DFT code, with a search for lower electronic states (144 atoms): 32 s on one H200.", "rev-vdW-DF2 single points on 3 structures in our DFT code, with a search for lower electronic states (148 atoms): 944 s on 16 vCPUs (AMD EPYC).", "RPBE single points on 3 structures in our DFT code, with a search for lower electronic states (148 atoms): 586 s on 16 vCPUs (AMD EPYC).", "HSE06-D3(BJ) single points on 3 structures in our DFT code, with a search for lower electronic states (148 atoms): 119 s on one H200.", "r²SCAN+rVV10 force constants by finite differences in our DFT code, 4 runs (144 to 148 atoms): 1,208 to 2,595 s each on 16 vCPUs (AMD EPYC, Intel Xeon).", "r²SCAN+rVV10 force constants by finite differences in our DFT code (4 atoms): 39 s on 8 vCPUs (AMD EPYC)."]}